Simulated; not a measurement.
{"formula": "TbAl3", "space_group": "R-3m", "property": "optical response and colour of a metal", "method": {"name": "r²SCAN", "program": "our DFT code", "known_error": "In our tests on 21 metals, its reflectance near 633 nm missed the measured one by 4 percentage points in the median, but by 19 to 28 in copper, TiN and AuAl₂, and in an earlier test by 38 in VN."}, "notes": ["The spectrum is that of independent particles, without local fields or spin–orbit coupling. The free electrons' damping isn't calculated, but taken as 0.1 eV. The transitions between bands are smeared by 0.1 eV, and their lifetimes, which would smooth peaks and dips, are left out.", "A reflectance is a flat surface's at normal incidence, and the colour is that of its mirror reflection in daylight. They and ε are means over polarisations. The film is free-standing and has that mean ε, and the sunlight is AM1.5G. The sphere is far smaller than the wavelength, and a value for a range is a mean over photon energy.", "The 4f electrons of Tb are held in the core, so every transition from or to them is missing.", "The lowest plasmon is taken as the first energy at which ε₁ rises through zero with an ε₂ under 2, or under 5 if that zero is sharp. The strongest peak of energy loss can lie far higher. Over 8 eV ε₁ often grazes zero, so the plasmon can be many eV wide, and another zero could have counted. Its energy hasn't been tested against measurement.", "The remaining notes are on the crystal's structure and ground state.", "Tb is calculated as trivalent, with its 4f electrons held in the core, so their moment and levels are left out. Its PAW file is pslibrary's, regenerated with an added f projector that was set by agreement with VASP."], "caution": "The crystal's structure or ground state is in some doubt; see the notes after the results.", "structure": {"cell": {"a": 6.197, "c": 21.013}, "sites": [["Tb", "3a", 0, 0, 0], ["Tb", "6c", 0, 0, 0.2174], ["Al", "9e", 0.5, 0, 0], ["Al", "18h", 0.1452, 0.8548, 0.5565]], "relaxed_in": "r²SCAN", "starting_structure": "a calculated one from the Materials Project"}, "values": {"unscreened_plasma_energy_of_free_electrons_eV": 4.21, "least_unscreened_plasma_energy_over_polarisations_eV": 4.12, "polarisation_of_plasmon_and_onset": "none, as they are those of the mean ε", "lowest_plasmon_eV": 14.92, "interband_onset_eV": null, "reflectance_percent": {"450 nm": 63, "550 nm": 59, "633 nm": 57, "650 nm": 58}, "permittivity_at_633_nm": {"ε1": 2.5, "ε2": 28}, "interband_ε2": {"0.5 eV": 58, "0.75 eV": 33, "1 eV": 29, "1.25 eV": 31, "1.5 eV": 32, "2 eV": 27, "3 eV": 20, "5 eV": 7.5}, "colour_CIELAB": {"L*": 81, "a*": 0, "b*": -3, "C*": 3}, "sunlight_absorbed_by_an_opaque_piece_percent": 39, "daylight_through_a_10_nm_film_percent": 15, "width_of_hyperbolic_range_eV": 0.0, "absorption_of_a_small_sphere_in_water_um2_per_um3": {"400 to 700 nm": 10, "700 to 1350 nm": 4.2}, "mean_interband_ε2_from_800_to_2500_nm": 34}, "ground_state": {"method": "r²SCAN", "program": "our DFT code", "energy_above_hull_meV_per_atom": 8, "magnetic_order_without_4f_moments": "none"}, "notes_on_the_results": {"notes": ["The free electrons' plasma energy is 4.21 eV (4.1 across c and 4.4 along c). The mean ε₁ first rises through zero at 0.96 eV, but with an ε₂ of 32 that is too damped to count as a plasmon. The lowest zero that is sharp, or has little loss, is the plasmon at 14.92 eV.", "The mean ε₂ of the transitions between bands is already over 1 at 0.3 eV, the lowest energy that is looked at, so no onset is given. A clear window, in which it stays under 1 just above the plasmon, is looked for only where the plasmon lies under 5 eV.", "The absorption of a small sphere of it in water has no strong, clear peak between 0.5 and 5 eV, but rises to 60 μm² per μm³ by 5 eV. The sphere's plasmon needs ε₁ near −3.5 and a small ε₂.", "From 0.88 eV to 1.21 eV, ε₁ is negative for one polarisation and positive for another, and that is the widest of several such stretches. But to count as hyperbolic it has to be larger in size than ε₂ in both, and no such range is 0.05 eV wide. Within that stretch it comes nearest at 1.00 eV, where ε is 6.0 + 30i across c and −6.6 + 33i along c.", "The remaining notes are on the crystal's structure and ground state.", "The crystal lies 8 meV per atom above another structure of this formula, one from the Materials Project in space group P6_3/mmc."]}, "run_times": {"this_property": ["Our DFT code, r²SCAN single point with independent-particle optics (12 atoms, 245 k-points, 83 empty bands): 7.8 min on 4 vCPUs (AMD EPYC)."]}}